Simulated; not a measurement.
{"formula": "Ba3Mn2O6", "space_group": "I4/mmm", "property": "magnetic moments under pressure", "method": {"name": "r²SCAN+U (U = 1.7 eV on Mn), from cells of slightly less and more volume with the shape and atoms relaxed, at 0 K", "program": "dft", "known_error": "In our tests of r²SCAN on three strongly magnetic metals, the net moment's fall with pressure was within 12% of the measured one in two of them, but three times too small in YFe₂, and in 29 crystals whose d ln m/d ln V was 1 or more, another meta-GGA found no magnetic order in half, and typically differed by a factor of two in the rest."}, "notes": ["The remaining notes are on the crystal's structure and ground state.", "r²SCAN+U can choose the wrong magnetic order, or give one to a crystal that really has none."], "caution": "The crystal's structure or ground state is in some doubt; see the notes after the results.", "structure": {"cell": {"a": 3.948, "c": 21.745}, "sites": [["Ba", "2a", 0, 0, 0], ["Ba", "4e", 0, 0, 0.1831], ["Mn", "4e", 0, 0, 0.3995], ["O", "4e", 0, 0, 0.3084], ["O", "8g", 0, 0.5, 0.0872]], "relaxed_in": "r²SCAN+U (U = 1.7 eV on Mn)", "starting_structure": "a calculated one from the Alexandria database"}, "values": {"log_moment_slope_with_log_volume": 0.32, "hydrostatic_bulk_modulus_GPa": 102}, "ground_state": {"method": "r²SCAN+U", "program": "dft", "energy_above_hull_meV_per_atom": 56, "magnetic_order": "antiferromagnetic", "kind_of_order_is_decided_in_this_method": false}, "notes_on_the_results": {"notes": ["With 2% less and more volume (steps of 0.02 in ln V), and the shape and atoms relaxed, in the same magnetic order, the pressure changes by +2.18 and −1.91 GPa, which is a bulk modulus of 102 GPa. Each 1% of volume changes a by 0.33% and c by 0.33%.", "The integral of the spin density's size, which is 0.78 μB per atom, changes by −0.63% when squeezed and by +0.64% when stretched, so d ln m/d ln V is 0.32.", "The remaining notes are on the crystal's structure and ground state.", "The Mn ions lie on a symmetry axis and, by a rough count from the net moment, may have their d level partly filled, and no run started from a Jahn–Teller distortion that alternates from ion to ion. So r²SCAN+U could have missed a gap that needs such a distortion, or an order of the orbitals or charges.", "The crystal comes out as a metal with its U, which suits insulators: a U favours moments, and an order of charges or orbitals that would open a gap can be missed."]}, "run_times": {"this_property": ["r²SCAN+U relaxation in a fixed cell, 7 runs (22 atoms, 324 k-points, spin-polarised): from 30 s (2 steps) to 77 s (5 steps) on 16 vCPUs (AMD EPYC), summing to 5.5 min."]}}